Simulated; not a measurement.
{"film": "amorphous Ga–Zn oxide (Ga:Zn = 2:1)", "defect": "an added water molecule", "series": "Water molecules in amorphous Ga–Zn oxide (Ga:Zn = 2:1), from site to site", "method": "Plane-wave PAW DFT in our DFT code, at the one k-point (¼, ¼, ¼) and at the film's own fixed lattice. r²SCAN found the structures, with the middle of a smooth cutoff at 330 eV in the searches and then at 540 eV. HSE06, DD-PBE0 and HISS are single points at those structures, at 510 eV. DD-PBE0 has 1/ε∞ = 0.313 of exact exchange, by the film's calculated ε∞, and HISS is a double range-separated hybrid. An even number of electrons was relaxed without spin, and then tested for a lower magnetic state in r²SCAN, but not in the hybrids. \"HSE06, relaxed\" is no single point, but has each structure converged again in HSE06. At each charge DFT relaxed starting structures about the site. Where a first round of those gave a form of the wanted sort, with an even number of electrons, a learned potential proposed more. The lowest form of that sort was taken, which needn't be the lowest in the cell. Where hops were searched, it then settled, step by step, into any lower minimum that it reaches with its charge kept, either over less than 0.2 eV or, if that minimum is no hop away, by a way no higher than its lowest hop. The film wasn't annealed about it. Only the neutral molecule was searched, whole or split into two hydroxyls. For those, each H in turn was also tried on every O within 6 Å of the chosen one, so they needn't be neighbours. The first starts lay within about 3.5 Å of the chosen O, and were followed wherever they relaxed to. No dispersion correction was added, which would lower a molecule's energy in the film. Its turning and rattling are treated as harmonic vibrations, which is crude in a wide void. A formation energy counts from the free molecule at rest. The edges are from a 2×2×2 mesh through Γ. Electrons that spread over more than a quarter of the atoms are the band's, and give no value. Atoms' charges and spins, lengths and harmonic wavenumbers are r²SCAN's, the last with all but the defect's own atoms held. A free energy adds the ideal gases, those atoms' modes and an O₂'s spin states, less the chosen O's three modes for each O of the film that those atoms include or replace, and no other change in the film's vibrations or edges. To see whether the glass itself had relaxed, each of r²SCAN's forms was undone and relaxed, which can miss a gain. A form one hop away wasn't, and may include one. It's the end of a hop that was recorded, and others may end lower. In, Ga and Zn count as bonded to O, F or N within 2.65, 2.35 and 2.5 Å, and to Cl within 0.35 more. Two anions are bonded within 2.1 Å, or 2.3 with Cl. A metal's count of O leaves out an added O₂. Its bond to O is broken or made if it passes that length by 0.15 Å on both sides. Coordinates are in Å from the middle of the defect's anions, or from the O that has most of a lone hole, as are a form's distances to the chosen site and to other forms. The film's change leaves out any atom that is added or taken out, with its bonds.", "film's_making": "The film is modelled by 8 cubic, periodic and stoichiometric cells of 168 atoms, with no surface and no hydrogen of their own. A learned potential cooled each from a melt, at 10 K/ps from 1,900 to 700 K, at no pressure. r²SCAN relaxed the cells to zero pressure, though a cube keeps a shear stress of about 1 GPa, and aged them: it put a vacancy (neutral, and +2) or a proton at each O, or a hydride beside each metal atom, relaxed, undid that and relaxed again, and kept any form that was over 0.04 eV lower with no O–O or metal–metal bond. A wider search can still find lower ones. A sputtered or ALD film isn't made so, and its structure may differ.", "known_errors": "At 30 sites of ten such defects in three compositions, r²SCAN's search was repeated with up to twice the starts and other random shakes. Of their 55 forms, 51 kept their energy within 0.05 eV. The other four differed by 0.3 to 0.5 eV (20 to 35% of r²SCAN's mean gap), two each way, so a search can miss a lower form. In cells four times as large, relaxed again in r²SCAN at the lower cutoff and with no new search, 55 formation energies moved by 0.13 eV, and 39 levels by 0.12 (root mean squares; both about 9% of that gap). Those of charged added O, of two holes and of two trapped electrons moved by up to 0.5. At the same structures, 16 r²SCAN levels differed in VASP by 0.04 eV, and 47 formation energies by 0.08 (root mean squares; 3 and 6% of that gap).", "lab_check": "No energy or level of this defect in an amorphous film was compared with a measurement, so those and their trends with composition are unchecked. In crystals, the enthalpies of making Zn(OH)₂, GaOOH and In(OH)₃ from their metals' oxides and water vapour were compared with measured ones, at 298 K and with r²SCAN's harmonic modes. HSE06's were 20% off (0.14 eV for each H₂O; a root mean square), within our bar of 0.2 eV, DD-PBE0's 19%, HISS's 18% and r²SCAN's 6%. HSE06's changes between metals were off by 97% of the measured changes (0.2 eV), which misses our bar of 50%, mostly as it binds GaOOH's water too weakly. The other hybrids' were about as far off, and r²SCAN's by 25%.", "cell": {"atoms": "Ga48 Zn24 O96", "side_Å": 12.94, "film's_density_g/cm³": 5.08}, "site": "cell 8, site 104, an O that was chosen beside its cell's widest void", "cell's_gap_eV": {"r²SCAN": 2.05, "HSE06": 3.3, "DD-PBE0": 4.65, "HISS": 4.25, "HSE06, relaxed": 3.33}, "charges": [{"charge": "0", "starting_structures": "174", "it_is": "two hydroxyls", "its_anions": [{"atom": "O", "its_metals_(and_how_many_O_each_has)": "Zn at 2.03 Å (4 O), Zn at 2.10 Å (4 O), Zn at 2.11 Å (4 O)", "Bader_charge_e": -1.25}, {"atom": "O", "its_metals_(and_how_many_O_each_has)": "Ga at 1.88 Å (5 O), Zn at 2.09 Å (5 O)", "Bader_charge_e": -1.25}], "hydrogen": [{"nearest_O_Å": 0.964, "next_O_Å": 2.74, "between_those_O_Å": 2.73, "nearest_O's_metals": "Ga at 1.88 Å (5 O), Zn at 2.09 Å (5 O)", "other_H_Å": 6.687, "Bader_charge_e": 0.57}, {"nearest_O_Å": 0.975, "next_O_Å": 2.06, "between_those_O_Å": 2.91, "nearest_O's_metals": "Zn at 2.03 Å (4 O), Zn at 2.10 Å (4 O), Zn at 2.11 Å (4 O)", "other_H_Å": 6.687, "Bader_charge_e": 0.59}], "from_the_chosen_site_Å": 3.82, "film's_change": {"furthest_move": "O by 0.96 Å", "move_over_0.5_Å": "3 O and 1 Ga", "bonds_broken": "2 Ga–O", "bonds_made": "2 Ga–O and 1 Zn–O"}, "atoms_within_3.5_Å_xyz": "O 0.57 -0.82 0.10; Zn -0.61 0.02 -1.20; O -1.47 1.64 -0.55; Ga 2.37 -0.34 0.26; Ga -0.20 -2.44 0.58; O -2.18 -1.20 -0.91; Ga -0.67 2.73 0.74; O 1.20 2.71 0.59; O 2.69 0.71 -1.22; Ga -2.79 -1.10 0.85; H 0.54 -0.81 3.03; O -2.64 0.44 1.81; O -0.38 -0.12 -3.22; O 0.38 0.12 3.22; Zn 1.44 1.72 2.39; O -1.66 -2.29 1.70; O 2.91 0.39 1.89", "its_own_atoms'_wavenumbers_cm⁻¹": [3772, 3589, 994, 890, 780, 531, 398, 380, 332, 328, 282, 159], "formation_energy_eV": {"r²SCAN": -0.92, "HSE06": -0.58, "DD-PBE0": -0.61, "HISS": -0.57, "HSE06, relaxed": -0.58}, "to_add_for_a_free_energy_eV": {"against": "0.01 bar of H₂O", "100 °C": 0.81}, "lowest_form_of_the_other_sort": {"it_is": "a whole molecule", "its_anions": [{"atom": "O", "its_metals_(and_how_many_O_each_has)": "Ga at 2.20 Å (5 O), Zn at 2.33 Å (5 O)", "Bader_charge_e": -1.26}], "hydrogen": [{"nearest_O_Å": 0.973, "next_O_Å": 2.17, "between_those_O_Å": 2.9, "nearest_O's_metals": "Ga at 2.20 Å (5 O), Zn at 2.33 Å (5 O)", "other_H_Å": 1.553, "Bader_charge_e": 0.62}, {"nearest_O_Å": 0.998, "next_O_Å": 1.67, "between_those_O_Å": 2.64, "nearest_O's_metals": "Ga at 2.20 Å (5 O), Zn at 2.33 Å (5 O)", "other_H_Å": 1.553, "Bader_charge_e": 0.64}], "from_the_chosen_site_Å": 3.29, "film's_change": {"furthest_move": "Zn by 0.77 Å", "move_over_0.5_Å": "1 Zn", "bonds_broken": "1 Zn–O", "bonds_made": "2 Zn–O"}, "its_own_atoms'_wavenumbers_cm⁻¹": [3631, 3077, 1639, 864, 658, 563, 346, 238, 215], "formation_energy_eV": {"r²SCAN": -0.66, "HSE06": -0.33, "DD-PBE0": -0.36, "HISS": -0.37, "HSE06, relaxed": -0.33}, "to_add_for_a_free_energy_eV": {"against": "0.01 bar of H₂O", "100 °C": 0.84}}}], "two_hydroxyls_over_the_whole_molecule_eV": {"r²SCAN": -0.26, "HSE06": -0.26, "DD-PBE0": -0.25, "HISS": -0.2, "HSE06, relaxed": -0.26}, "note_on_the_runs": "A run of rough relaxations has up to four, with the time of all and the steps of the longest.", "run_times": ["rough r²SCAN relaxations of a search, in our DFT code, 47 runs (168 to 171 atoms): 102 to 2,031 s each on 4 vCPUs (AMD EPYC, Intel Xeon).", "relaxations with a learned potential, and not DFT (171 atoms): 5 s on one shared H100.", "r²SCAN relaxation and single point, in our DFT code, 4 runs (168 to 171 atoms): 210 to 368 s each on 8 vCPUs (AMD EPYC, Intel Xeon).", "single points in HSE06, DD-PBE0, HISS, with the search for lower states, in our DFT code, 3 runs (168 to 171 atoms): 41 to 46 s each on one H100.", "HSE06 relaxation and single point, in our DFT code, 3 runs (168 to 171 atoms): 20 to 23 s each on one H100.", "r²SCAN force constants by finite differences, in our DFT code, 3 runs (168 to 171 atoms): 207 to 1,031 s each on 8 vCPUs (AMD EPYC).", "the molecule H₂O in each method, with its modes, in our DFT code (3 atoms): 268 s on 8 vCPUs (AMD EPYC).", "single points in r²SCAN, HSE06, DD-PBE0, HISS, with the search for lower states, in our DFT code (168 atoms): 124 s on one H100.", "single points in HSE06, with the search for lower states, in our DFT code (168 atoms): 38 s on one H100."]}